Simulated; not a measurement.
{"formula": "ZnGe(PO4)2", "space_group": "C2/m", "property": "Seebeck coefficient against doping and temperature", "of": {"carriers": "electrons"}, "method": {"name": "Boltzmann equation at a constant relaxation time, on r²SCAN's bands with spin–orbit coupling", "program": "The DFT code and BoltzTraP2 26.3.1", "known_error": "In our only tests with gaps over 1 eV in r²SCAN, on three oxides and TiCoSb, whose gaps reach 2.2 eV, it fell short of all 14 measured coefficients, typically by a third."}, "notes": ["BoltzTraP2 interpolated the bands from 217 k-points that symmetry leaves distinct, and misses further points near the edges by about 1 meV.", "Each mass is that of one parabolic band with as many electrons and the same conductivity or Seebeck coefficient.", "The values without an axis are for grains of all orientations side by side. In so low a symmetry the axes are the conductivity's principal ones, which are found anew at each doping and temperature.", "While one sign of carrier conducts, the coefficient depends on how the relaxation time changes with energy, and not on its length. The second set of values has scattering in proportion to the density of states, which in doped crystals missed measurements by more, nearly always falling short, and sometimes had the wrong sign.", "The highest power factor is sought among the dopings of 10¹⁷ to 10²¹ per cm³ that give the coefficient the carriers' own sign, and leave the Fermi level within 0.5 eV of the gap.", "Doping only moves the Fermi level in the static crystal's bands, which is crude at 10²¹ per cm³. Phonon drag and polarons are left out, and whether the crystal can be so doped or so heated isn't calculated.", "The remaining notes are on the crystal's structure and ground state.", "The gap in r²SCAN is typically 20 to 30% too narrow, by our tests."], "caution": "Some of these results are doubtful; see the notes after them.", "values": {"net_doping_per_cm3": [1e+18, 1e+19, 1e+20, 1e+21], "seebeck_coefficient_microvolt_per_K": {"300 K": [-390, -200, -62, null], "600 K": [-480, -285, -115, null], "900 K": [-534, -337, -156, null]}, "seebeck_coefficient_with_scattering_by_density_of_states_microvolt_per_K": {"300 K": [-340, -158, -39, null], "600 K": [-431, -238, -78, null], "900 K": [-482, -287, -111, null]}, "seebeck_coefficient_by_axis_microvolt_per_K": {"best conducting": {"300 K": [-390, -201, -63, null], "600 K": [-481, -286, -116, null], "900 K": [-536, -339, -158, null]}, "second": {"300 K": [-390, -200, -62, null], "600 K": [-480, -285, -114, null], "900 K": [-534, -337, -155, null]}, "third": {"300 K": [-390, -200, -61, null], "600 K": [-479, -284, -113, null], "900 K": [-532, -336, -154, null]}}, "conductivity_over_relaxation_time_1e18_per_ohm_m_s": {"300 K": [0.062, 0.62, 5.9, null], "600 K": [0.06, 0.6, 5.8, null], "900 K": [0.058, 0.58, 5.6, null]}, "conductivity_over_relaxation_time_by_axis_1e18_per_ohm_m_s": {"best conducting": {"300 K": [0.069, 0.68, 6.6, null], "600 K": [0.067, 0.67, 6.5, null], "900 K": [0.065, 0.65, 6.3, null]}, "second": {"300 K": [0.063, 0.62, 5.9, null], "600 K": [0.061, 0.6, 5.8, null], "900 K": [0.059, 0.59, 5.6, null]}, "third": {"300 K": [0.055, 0.55, 5.2, null], "600 K": [0.053, 0.53, 5.0, null], "900 K": [0.051, 0.51, 4.9, null]}}, "fermi_level_above_the_conduction_band_bottom_eV": {"300 K": [-0.05, 0.02, 0.17, null], "600 K": [-0.16, -0.03, 0.15, null], "900 K": [-0.29, -0.1, 0.13, null]}, "conductivity_mass_in_electron_masses": {"300 K": [0.45, 0.46, 0.48, null], "600 K": [0.47, 0.47, 0.49, null], "900 K": [0.48, 0.48, 0.5, null]}, "seebeck_mass_in_electron_masses": {"300 K": [0.45, 0.45, 0.45, null], "600 K": [0.45, 0.45, 0.46, null], "900 K": [0.46, 0.46, 0.46, null]}, "highest_power_factor_over_relaxation_time_1e10_W_per_m_K2_s": {"300 K": 2.8, "600 K": 7.7, "900 K": 14}, "doping_at_that_power_factor_per_cm3": {"300 K": 3e+19, "600 K": 7e+19, "900 K": 1e+20}, "seebeck_coefficient_at_that_power_factor_microvolt_per_K": {"300 K": -129, "600 K": -136, "900 K": -133}, "gap_of_these_bands_eV": 3.88}, "structure": {"cell": {"a": 7.712, "b": 5.146, "c": 6.493, "beta": 93.41}, "sites": [["Zn", "2a", 0, 0, 0], ["Ge", "2c", 0, 0, 0.5], ["P", "4i", 0.3428, 0, 0.2716], ["O", "4i", 0.2322, 0, 0.4594], ["O", "4i", 0.2429, 0, 0.0668], ["O", "8j", 0.0374, 0.2541, 0.7135]], "relaxed_in": "r²SCAN", "starting_structure": "a calculated one, made by putting other elements into a structure from the Materials Project or the Crystallography Open Database and relaxing it with the learned potential PET-OMat"}, "ground_state": {"method": "r²SCAN", "program": "dft", "energy_above_hull_meV_per_atom": 23, "magnetic_order": "none"}, "notes_on_the_results": {"notes": ["The bands have a gap of 3.88 eV, against a gap of 3.88 eV without spin–orbit coupling.", "Within 0.3 eV of their bottom, the conduction bands have minima at Γ (one valley).", "A null Seebeck coefficient at one doping is where the Fermi level would lie over 0.5 eV beyond the gap, which wasn't calculated."]}, "run_times": {"this_property": ["r²SCAN+SOC single point with band energies, 3 runs (12 atoms, 75 k-points): from 10 s (bands at 39 k-points) to 22 s (bands at 88 k-points) on 16 vCPUs (Intel Xeon), summing to 53 s.", "BoltzTraP2, band interpolation and Boltzmann transport (12 atoms, 6 bands, 217 irreducible k-points): 5 s on 4 vCPUs (AMD EPYC).", "BoltzTraP2, band interpolation and search for valleys (12 atoms, 6 bands, 217 irreducible k-points): 3 s on 4 vCPUs (AMD EPYC).", "Together these used 15 vCPU-minutes."]}}